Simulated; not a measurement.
{"formula": "InS", "space_group": "I4/mmm", "property": "Seebeck coefficient against doping and temperature", "of": {"carriers": "holes"}, "method": {"name": "Boltzmann equation at a constant relaxation time, on r²SCAN's bands with spin–orbit coupling", "program": "The DFT code and BoltzTraP2 26.3.1", "known_error": "In our tests on 18 doped crystals with gaps under 1 eV in r²SCAN, it missed 76 measured coefficients by 24 μV/K in the median, and nine in ten by under 100."}, "notes": ["BoltzTraP2 interpolated the bands from 455 k-points that symmetry leaves distinct, and misses further points near the edges by about 1 meV.", "The undoped values hang on the gap, and the coefficient above all on the assumption that electrons and holes have the same relaxation time. At 300 K they hold only for a perfect crystal, since a real one's defects can outnumber so few carriers.", "Each mass is that of one parabolic band with as many holes and the same conductivity or Seebeck coefficient. Those are of the holes alone, and count the undoped crystal's own among them.", "The values without an axis are for grains of all orientations side by side.", "While one sign of carrier conducts, the coefficient depends on how the relaxation time changes with energy, and not on its length. The second set of values has scattering in proportion to the density of states, which in doped crystals missed measurements by more, nearly always falling short, and sometimes had the wrong sign.", "Doping only moves the Fermi level in the static crystal's bands, which is crude at 10²¹ per cm³. Phonon drag and polarons are left out, and whether the crystal can be so doped or so heated isn't calculated."], "caution": "Some of these results are doubtful; see the notes after them.", "structure": {"cell": {"a": 3.981, "c": 11.272}, "sites": [["In", "4e", 0, 0, 0.124], ["S", "4e", 0, 0, 0.3481]], "relaxed_in": "r²SCAN", "starting_structure": "a calculated one from the Materials Cloud three-dimensional crystals database, as copied in the data set Massive Atomic Diversity"}, "values": {"net_doping_per_cm3": [1e+18, 1e+19, 1e+20, 1e+21], "seebeck_coefficient_microvolt_per_K": {"300 K": [452, 261, 101, 38], "600 K": [76, 299, 179, 75], "900 K": [-1, 89, 225, 110]}, "seebeck_coefficient_with_scattering_by_density_of_states_microvolt_per_K": {"300 K": [394, 206, 56, 5], "600 K": [57, 236, 110, 12], "900 K": [-33, 36, 139, 29]}, "seebeck_coefficient_by_axis_microvolt_per_K": {"a": {"300 K": [454, 261, 101, 38], "600 K": [283, 335, 179, 75], "900 K": [173, 232, 235, 111]}, "c": {"300 K": [441, 261, 101, 41], "600 K": [-244, 151, 178, 74], "900 K": [-230, -171, 179, 105]}}, "conductivity_over_relaxation_time_1e18_per_ohm_m_s": {"300 K": [0.098, 0.96, 8.7, 55], "600 K": [0.47, 0.96, 7.9, 54], "900 K": [2.2, 2.3, 7.1, 51]}, "conductivity_over_relaxation_time_by_axis_1e18_per_ohm_m_s": {"a": {"300 K": [0.12, 1.2, 11, 69], "600 K": [0.43, 1.2, 9.8, 67], "900 K": [1.9, 2.2, 8.8, 64]}, "c": {"300 K": [0.049, 0.48, 4.3, 28], "600 K": [0.55, 0.57, 3.9, 27], "900 K": [2.8, 2.4, 3.7, 25]}}, "undoped_seebeck_coefficient_microvolt_per_K": {"300 K": 50, "600 K": 8, "900 K": -12}, "undoped_seebeck_coefficient_with_scattering_by_density_of_states_microvolt_per_K": {"300 K": 90, "600 K": 1, "900 K": -41}, "undoped_seebeck_coefficient_by_axis_microvolt_per_K": {"a": {"300 K": 432, "600 K": 242, "900 K": 164}, "c": {"300 K": -435, "600 K": -286, "900 K": -235}}, "undoped_conductivity_over_relaxation_time_1e18_per_ohm_m_s": {"300 K": 0.0088, "600 K": 0.46, "900 K": 2.2}, "undoped_conductivity_over_relaxation_time_by_axis_1e18_per_ohm_m_s": {"a": {"300 K": 0.0074, "600 K": 0.38, "900 K": 1.8}, "c": {"300 K": 0.012, "600 K": 0.61, "900 K": 2.9}}, "undoped_carriers_of_each_sign_per_cm3": {"300 K": 4.8e+16, "600 K": 2.7e+18, "900 K": 1.4e+19}, "fermi_level_below_the_valence_band_top_eV": {"300 K": [-0.07, -0.01, 0.09, 0.33], "600 K": [-0.14, -0.08, 0.06, 0.31], "900 K": [-0.15, -0.13, 0.01, 0.29]}, "conductivity_mass_in_electron_masses": {"300 K": [0.29, 0.29, 0.32, 0.51], "600 K": [0.33, 0.33, 0.36, 0.53], "900 K": [0.39, 0.39, 0.41, 0.55]}, "seebeck_mass_in_electron_masses": {"300 K": [0.74, 0.74, 0.79, 1.3], "600 K": [0.81, 0.82, 0.86, 1.3], "900 K": [0.94, 0.94, 0.99, 1.3]}, "highest_power_factor_over_relaxation_time_1e10_W_per_m_K2_s": {"300 K": 9.2, "600 K": 30, "900 K": 62}, "doping_at_that_power_factor_per_cm3": {"300 K": 6e+19, "600 K": 1e+21, "900 K": 1e+21}, "seebeck_coefficient_at_that_power_factor_microvolt_per_K": {"300 K": 129, "600 K": 75, "900 K": 110}, "with_a_coefficient_of_at_least_100_microvolt_per_K": {"highest_power_factor_over_relaxation_time_1e10_W_per_m_K2_s": {"600 K": 29}, "doping_at_that_power_factor_per_cm3": {"600 K": 4e+20}, "seebeck_coefficient_at_that_power_factor_microvolt_per_K": {"600 K": 101}}, "gap_of_these_bands_eV": 0.31}, "ground_state": {"method": "r²SCAN", "program": "dft", "energy_above_hull_meV_per_atom": 44, "magnetic_order": "none"}, "notes_on_the_results": {"notes": ["The undoped crystal's own electrons and holes change the coefficient by 10 μV/K or more up to 10¹⁹ per cm³ at 600 K and up to 10²⁰ at 900 K, and the second set's often at heavier doping and lower temperature too. Those values, of which some even have their sign reversed, hang on the gap, and on giving electrons and holes the same relaxation time. r²SCAN usually makes a gap too narrow. HSE06 gives these bands a gap of 0.63 eV.", "The bands have a gap of 0.31 eV, against a gap of 0.30 eV without spin–orbit coupling.", "Within 0.3 eV of their top, the valence bands have maxima at a point near k = (0.37, 0, 0) (4 valleys). Here k is in the reciprocal axes of the conventional cell. Valleys with a barrier of under 15 meV between them count as one.", "The highest power factor is sought among the dopings of 10¹⁷ to 10²¹ per cm³ that give the coefficient the carriers' own sign, and leave the Fermi level within 0.5 eV of the gap. At 600 and 900 K it is still rising at one of those limits. At 600 K its coefficient is under 100 μV/K in size, so the carriers' own conduction of heat would leave a poor thermoelectric.", "The remaining notes are on the crystal's structure and ground state.", "The crystal lies 44 meV per atom above another structure of this formula, one built by analogy with a form of InSe, in space group P6_3/mmc.", "Another structure of this formula, a measured one (COD 1540925) in space group Pnnm, lies 39 meV per atom below the crystal.", "In r²SCAN, a gap as narrow as this crystal's is often half the real one, or less."]}, "run_times": {"this_property": ["r²SCAN+SOC single point with band energies, 3 runs (4 atoms, 200 k-points): from 9 s (bands at 48 k-points) to 36 s (bands at 184 k-points) on 4 vCPUs (Intel Xeon), summing to 68 s.", "r²SCAN+SOC single point with band energies (4 atoms, 200 k-points, bands at 64 k-points): 5 s on 16 vCPUs (AMD EPYC).", "BoltzTraP2, band interpolation and Boltzmann transport (4 atoms, 3 bands, 455 irreducible k-points): 18 s on 4 vCPUs (AMD EPYC).", "BoltzTraP2, band interpolation and search for valleys (4 atoms, 3 bands, 455 irreducible k-points): 18 s on 4 vCPUs (AMD EPYC).", "Together these used 8.3 vCPU-minutes."]}}